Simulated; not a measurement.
{"formula": "Ce(HPO3)2", "space_group": "P-3m1", "property": "spin–orbit splittings at the band edges", "method": {"name": "r²SCAN with spin–orbit coupling", "program": "dft", "known_error": "In our tests on 11 semiconductors with no atom heavier than tellurium, r²SCAN's split-off energies were typically 5% under the measured ones (in Carrier and Wei, arXiv:cond-mat/0403409), while its gaps are usually too narrow, and its spin splittings have had only one test against measurement (Sakano et al., arXiv:1205.3005)."}, "notes": ["The bands, and so the gap, were made self-consistent with spin–orbit coupling, with no atom moved.", "The crystal has an inversion, which with time reversal keeps every level twofold, so no band's spins are split.", "The remaining notes are on the crystal's structure and ground state.", "The gap in r²SCAN+rVV10 is typically 20 to 30% too narrow, by our tests."], "caution": "Some of these results are doubtful; see the notes after them.", "values": {"r²SCAN_gap_without_the_coupling_eV": 1.68, "r²SCAN_gap_with_the_coupling_eV": 1.59, "valence_top_at": "Γ", "conduction_bottom_at": "L", "valence_spin_splitting_meV": 0, "valence_spin_splitting_coefficient_α_eV_Å": 0, "conduction_spin_splitting_meV": 0, "conduction_spin_splitting_coefficient_α_eV_Å": 0}, "structure": {"cell": {"a": 5.748, "c": 5.186}, "sites": [["Ce", "1a", 0, 0, 0], ["H", "2d", "1/3", "2/3", 0.4056], ["P", "2d", "1/3", "2/3", 0.6755], ["O", "6i", 0.1867, 0.8133, 0.7616]], "relaxed_in": "r²SCAN+rVV10", "starting_structure": "a measured one from the Crystallography Open Database"}, "ground_state": {"method": "r²SCAN+rVV10", "program": "dft", "energy_above_hull_meV_per_atom": 120, "magnetic_order": "none"}, "notes_on_the_results": {"notes": ["Without the coupling, the conduction edge at A has three levels within 156 meV. With it, the second pair of levels there lies 225 meV higher than the first, and the third 304 meV higher. The closest fit to one threefold level has a split-off energy of 224 meV. That doesn't count as a value, since they may be unrelated f levels of Ce.", "Without the coupling, the valence edge isn't a threefold level that lies clear of the other bands, so it gets no split-off energy.", "The remaining notes are on the crystal's structure and ground state.", "Its volume ends 6% smaller and its cell's c ends 8% shorter than in the measured structure from which it began. The calculation leaves out thermal and zero-point expansion."]}, "run_times": {"this_property": ["r²SCAN single point, 2 runs (11 atoms): 5 s (80 k-points) and 11 s (336 k-points) on 4 vCPUs (AMD EPYC).", "r²SCAN single point with band energies, 2 runs (11 atoms, 80 k-points): 6 s (bands at 8 k-points) and 10 s (bands at 79 k-points) on 4 vCPUs (AMD EPYC).", "r²SCAN+SOC single point with band energies (11 atoms, 80 k-points, with a search for the band edges over many further k-points): 26 s on 16 vCPUs (AMD EPYC).", "Together these used 9.1 vCPU-minutes."]}}